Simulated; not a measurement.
{"formula": "LaRh2", "space_group": "Fd-3m", "property": "relaxed structure and ground state", "method": {"name": "PBEsol", "program": "dft", "in_general": "The crystal is relaxed with density functional theory in a plane-wave PAW code, using PBEsol, a GGA functional, with spin. DFT starts from a learned potential's guess (PET-MAD or PET-OMat) where that lies near the starting structure, and from the starting structure too where the guess goes far. A few collinear magnetic orders are tried wherever a moment survives, and the relaxation keeps the starting symmetry unless such an order lowers it. All this is at 0 K, for perfectly ordered crystals, without zero-point energy, spin–orbit coupling, a Hubbard U or long-range dispersion forces."}, "structure": {"origin_choice": 2, "cell": {"a": 7.579}, "sites": [["La", "8a", 0.125, 0.125, 0.125], ["Rh", "16d", 0.5, 0.5, 0.5]], "relaxed_in": "PBEsol", "starting_structure": "a measured one from the Crystallography Open Database", "before_relaxation": {"space_group": "Fd-3m", "origin_choice": 2, "cell": {"a": 7.628}, "sites": [["La", "8a", 0.125, 0.125, 0.125], ["Rh", "16d", 0.5, 0.5, 0.5]]}}, "values": {"volume_Å3_per_atom": 18.14, "density_g_per_cm3": 10.52, "formation_energy_eV_per_atom": -0.667, "band_gap_eV": 0.0, "magnetic_order": "none"}, "measured": ["Measured at an unlisted temperature: a = 7.628 Å (Transactions of the Metallurgical Society of AIME 245, 1561, 1969; COD 1539384). The relaxed volume is 1.9% smaller."], "notes_on_the_results": {"notes": ["Relaxed LaRh₂: space group Fd-3m, 6 atoms in the primitive cell, 18.14 Å³ per atom, 10.52 g/cm³", "Neighbours: La has 12 Rh at 3.14 Å and 4 La at 3.28 Å. Rh has 6 Rh at 2.68 Å and 6 La at 3.14 Å [icosahedron].", "Formation energy: −0.667 eV per atom, from double hcp La (space group P6_3/mmc) and fcc Rh (space group Fm-3m).", "Magnetism: no moments. No lower state came from starting with parallel spins.", "Band gap (PBEsol): none, so it is a metal. The density of states at the Fermi level, averaged over about 0.1 eV, is 0.41 per eV per atom."]}, "run_times": {"this_calculation": ["The learned potential PET-MAD, first guess at the structure, which DFT may not use (6 atoms): 12 s on 4 vCPUs (AMD EPYC).", "PBEsol single point, 5 runs (6 atoms): from 4 s (5×5×5 k-mesh, spin-polarised) to 5 s (7×7×7 k-mesh, spin-polarised, light settings) on 4 vCPUs (AMD EPYC), summing to 22 s.", "PBEsol relaxation (6 atoms, 7×7×7 k-mesh, 5 steps): 6 s on 4 vCPUs (AMD EPYC).", "PBEsol single point with band energies (6 atoms, 432 k-points, bands at 72 k-points): 7 s on 4 vCPUs (AMD EPYC).", "Together these used 3.1 vCPU-minutes."]}}